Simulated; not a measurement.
{"formula": "Ga2S3", "space_group": "Cc", "property": "lattice thermal conductivity", "of": {"temperature_K": 600}, "method": {"name": "the phonons' Boltzmann equation with three-phonon, four-phonon and isotope scattering, and wave-like tunnelling between branches, on forces from r²SCAN", "program": "The DFT code, phono3py 4.13 and FourPhonon 1.3, with our own scripts for the force constants", "known_error": "In our test of r²SCAN near 300 K on 44 crystals that are bonded in three dimensions, it lay typically 13% above single crystals' measured values and 50% above polycrystals', and one in ten was off by a factor of 2."}, "notes": ["The conductivity is a mean over directions, for the perfect lattice as it is at 0 K, whether or not that survives to this temperature.", "The force constants were fitted to the forces in 142 randomly displaced supercells, with Born charges found by perturbation theory with r²SCAN.", "The strongest bonds set the cubic forces' share, which says little of a loosely held atom.", "The carriers' medians are weighted by the heat that each mode carries, and that of the free path needn't be the product of the other two. These medians follow whichever modes still carry the heat, so more scattering can raise them.", "Branches are counted from the lowest at each wavevector.", "The phonons' mesh has 990 wavevectors, and a listed mode's share of the heat is that of all its equivalent wavevectors together. The modes nearest Γ also stand for the longer waves that the mesh misses, so their shares, and those of the lowest frequencies, depend on the mesh.", "Tunnelling between branches is in the conductivity, and is left out of the shares of the heat and of the medians.", "An element's sites are numbered in the order in which the structure lists them.", "Wavevectors q are in the reciprocal axes of the conventional cell. After ≡ comes the shortest equivalent one.", "The remaining notes are on the crystal's structure and ground state.", "A crystal with this formula and space group has been made, but this one began from another, predicted structure, and needn't have the same arrangement of atoms.", "The gap in r²SCAN is typically 20 to 30% too narrow, by our tests."], "structure": {"cell": {"a": 6.416, "b": 11.271, "c": 6.377, "beta": 108.69}, "sites": [["Ga", "4a", 0, 0.0841, 0], ["Ga", "4a", 0.0325, 0.2531, 0.5038], ["S", "4a", 0.1381, 0.413, 0.3655], ["S", "4a", 0.1489, 0.251, 0.8872], ["S", "4a", 0.1527, 0.0795, 0.3826]], "relaxed_in": "r²SCAN", "starting_structure": "a calculated one from the Materials Project"}, "values": {"conductivity_W_per_m_K": 3.9, "conductivity_by_axis_W_per_m_K": {"a": 4.4, "b": 3.4, "c": 4.4}, "principal_conductivities_W_per_m_K": [3.4, 3.7, 4.7], "isotopically_pure_conductivity_W_per_m_K": 4.0, "conductivity_in_100_nm_grains_W_per_m_K": 2.6, "conductivity_by_axis_within_one_100_nm_grain_W_per_m_K": {"a": 2.8, "b": 2.2, "c": 3.0}, "frequency_below_which_heat_is_carried_in_100_nm_grains_cm-1": {"50%": 55, "90%": 106}, "percent_of_heat_by_the_lowest_three_branches_in_100_nm_grains": 79, "lattice_thermal_diffusivity_mm2_per_s": 2.1, "isochoric_heat_capacity_MJ_per_m3_K": 1.84, "heat_carriers": {"median_free_path_nm": 43, "median_speed_km_per_s": 2.5, "median_lifetime_ps": 15, "percent_of_heat_capacity_that_carries_half_the_heat": 0.95}, "frequency_below_which_heat_is_carried_cm-1": {"50%": 47, "90%": 91}, "percent_of_heat_by_frequency_cm-1": {"0 to 20": 13, "20 to 40": 27, "40 to 60": 30, "60 to 80": 15, "80 to 100": 7, "100 to 120": 2, "120 to 140": 2, "over 140": 3}, "percent_of_heat_by_branch": {"1": 33, "2": 27, "3": 26, "4": 4, "5": 3, "6": 1, "7 to 30": 7}, "modes_that_carry_the_most_heat": [{"branch": 1, "at": "q = (0, 1/5, 1/11)", "equivalent_wavevectors": 4, "frequency_cm-1": 19, "speed_km_per_s": 3.0, "lifetime_ps": 70, "percent_of_heat": 2.0}, {"branch": 3, "at": "q = (1/9, 1/5, 0)", "equivalent_wavevectors": 4, "frequency_cm-1": 36, "speed_km_per_s": 4.2, "lifetime_ps": 32, "percent_of_heat": 1.8}, {"branch": 1, "at": "q = (1/9, 0, 0)", "equivalent_wavevectors": 2, "frequency_cm-1": 15, "speed_km_per_s": 2.5, "lifetime_ps": 140, "percent_of_heat": 1.6}, {"branch": 3, "at": "q = (0, 1/5, 0)", "equivalent_wavevectors": 2, "frequency_cm-1": 25, "speed_km_per_s": 4.0, "lifetime_ps": 48, "percent_of_heat": 1.6}, {"branch": 3, "at": "q = (1/9, 0, −1/11)", "equivalent_wavevectors": 2, "frequency_cm-1": 28, "speed_km_per_s": 4.2, "lifetime_ps": 48, "percent_of_heat": 1.5}, {"branch": 3, "at": "q = (0, 1/5, 1/11)", "equivalent_wavevectors": 4, "frequency_cm-1": 34, "speed_km_per_s": 4.5, "lifetime_ps": 23, "percent_of_heat": 1.5}, {"branch": 3, "at": "q = (1/9, 0, 0)", "equivalent_wavevectors": 2, "frequency_cm-1": 29, "speed_km_per_s": 4.5, "lifetime_ps": 34, "percent_of_heat": 1.4}, {"branch": 2, "at": "q = (1/9, 0, 0)", "equivalent_wavevectors": 2, "frequency_cm-1": 15, "speed_km_per_s": 2.6, "lifetime_ps": 100, "percent_of_heat": 1.3}], "heat_capacity_weighted_anharmonic_linewidth_percent_of_frequency": 2.3, "cubic_forces_at_classical_thermal_displacements_percent_of_harmonic": 24, "four_phonon_percent_of_heat_carrying_phonons_scattering": 14, "tunnelling_percent_of_conductivity": 4}, "ground_state": {"method": "r²SCAN", "program": "dft", "energy_above_hull_meV_per_atom": 0, "magnetic_order": "none"}, "notes_on_the_results": {"notes": ["The direction of the lowest principal value lies along b.", "The conductivity would be 20% higher without four-phonon scattering, and unchanged in the relaxation-time approximation.", "Our own correction for the longest sound waves, which phono3py's mesh samples poorly, gives 11% of the conductivity.", "The grains' walls are taken to scatter every phonon. The conductivity in grains includes 0.16 W/(m K) of tunnelling, which was calculated again with the walls' scattering added to the modes' widths. The values by axis within one grain include tunnelling.", "Tunnelling isn't calculated again for the mean values without four-phonon scattering and with one isotope of each element, but is held at 0.16 W/(m K).", "By the fitted force constants, the lowest optical mode at Γ is 74 cm⁻¹, moving the atoms mostly along a, with 67% of its kinetic energy on Ga (35% on Ga1 and 32% on Ga2) and 33% on S (17% on S1); and the lowest mode of the waves that double the cell, at the zone-boundary point q = (1, 0, 0) ≡ (0, 1, 0), is 51 cm⁻¹, with 65% of its kinetic energy on Ga (43% on Ga2 and 22% on Ga1) and 35% on S (17% on S2 and 11% on S1). A mode can be low because its atoms are heavy, so these shares needn't show which atom is held most loosely.", "A separate calculation of its harmonic spectrum, by frozen waves, found no imaginary mode at its own wavevectors."]}, "run_times": {"this_property": ["Drawing of randomly displaced supercells: 1 s on 4 vCPUs (AMD EPYC).", "r²SCAN single point, 116 runs: from 6 s (40 atoms, 9 k-points) to 20 s (50 atoms, 12 k-points) on 16 vCPUs (AMD EPYC), summing to 19 min.", "r²SCAN single point, 30 runs (30 atoms): from 19 s (9 k-points) to 26 s (12 k-points) on 4 vCPUs (AMD EPYC), summing to 11 min.", "r²SCAN DFPT permittivity and Born charges with their ground state (10 atoms, 80 k-points, further k-points of its own for the field's response): 45 s on 16 vCPUs (AMD EPYC).", "phono3py and FourPhonon, phonon Boltzmann transport with three-phonon scattering and randomly sampled four-phonon processes, after a fit of force constants to given forces (10 atoms, 990 three-phonon q-points): 7.1 min on 16 vCPUs (AMD EPYC).", "Together these used 7.8 vCPU-hours."]}}